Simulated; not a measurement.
{"formula": "K2HgSn", "space_group": "Cmcm", "property": "orbital make-up of the electronic states", "method": {"name": "r²SCAN, with Löwdin's projections of the states", "program": "our DFT code", "known_error": "In our tests on 61 crystals, our DFT code and VASP agreed within 0.05 eV on a centre and 1 point on a share nine times in ten, but another choice of orbitals often changes a share by 10 to 60% of itself, and typically moves a centre by 0.1 eV, or by 0.3 for an early metal's d and 0.7 for a metal's p."}, "notes": ["Our DFT code projects the states on free atoms' orbitals, made orthogonal by Löwdin's method, and our own script averages over energy, so counts and shares are approximate.", "A shell's centre is the mean energy of the middle 80% of its filled states, over all its element's atoms, and its marks are the means around their 10% and 90% points. Its count includes its share of the bonds, so a formally empty shell has one too.", "Energies are from the valence-band top, and states are counted down to −17 eV. A shell may have gaps between its marks, so its centre is a mean and needn't be a level. Weight in a distant band can pull a mark far out, and the centre too.", "The shares of the highest filled and the lowest empty state are means over any states that are degenerate with them. Those within 0.3 eV can differ, since a flatter band nearby can outweigh that state.", "These states are calculated without spin–orbit coupling, which would split Hg 5d and Sn 5p."], "caution": "Some of these results are doubtful; see the notes after them.", "structure": {"cell": {"a": 10.872, "b": 8.327, "c": 6.649}, "sites": [["K", "8g", 0.1717, 0.3472, 0.25], ["Hg", "4a", 0, 0, 0], ["Sn", "4c", 0, 0.7328, 0.25]], "relaxed_in": "r²SCAN", "starting_structure": "a calculated one from the Alexandria database"}, "values": {"filled_shells": {"K 3p": {"electrons_per_atom": 6.0, "centre_eV": -15.45, "lower_mark_eV": -15.5, "upper_mark_eV": -15.3}, "Hg 5d": {"electrons_per_atom": 9.9, "centre_eV": -7.47, "lower_mark_eV": -8.1, "upper_mark_eV": -7.0}, "Sn 5s": {"electrons_per_atom": 1.7, "centre_eV": -6.55, "lower_mark_eV": -8.9, "upper_mark_eV": -3.8}, "Sn 5p": {"electrons_per_atom": 3.8, "centre_eV": -1.26, "lower_mark_eV": -4.3, "upper_mark_eV": -0.4}}, "shares_within_0.3_eV_of_the_valence_band_top_percent": {"Sn 5p": 80, "Hg 5d": 2, "the rest": 18}, "shares_within_0.3_eV_of_the_conduction_band_bottom_percent": {"Sn 5p": 17, "the rest": 82}, "shares_of_the_highest_filled_state_percent": {"Sn 5p": 88, "Hg 5d": 2, "the rest": 10}, "shares_of_the_lowest_empty_state_percent": {"Sn 5p": 21, "the rest": 79}}, "ground_state": {"method": "r²SCAN", "program": "our DFT code", "energy_above_hull_meV_per_atom": 0, "magnetic_order": "none"}, "notes_on_the_results": {"notes": ["The highest energy at which K 3p holds most of the states is −15.31 eV, and the next band begins 6.10 eV above that.", "The rest of the states lies in shells that aren't named, such as most elements' outer s, or in no orbital, as between the atoms. At the conduction-band bottom it is so large that the named shells are a poor description. Most metals' empty p shells aren't projected on, so their neighbours' counts and shares take in part of that weight.", "The remaining notes are on the crystal's structure and ground state.", "In r²SCAN, a gap as narrow as this crystal's is often half the real one, or less."]}, "run_times": {"this_property": ["Our DFT code, r²SCAN single point with density of states (8 atoms, 5×5×5 k-mesh, 9×9×9 k-mesh for the density of states): 24 s on 16 vCPUs (Intel Xeon)."]}}